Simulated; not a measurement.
{"formula": "Y2AuIn3", "space_group": "Pmm2", "property": "magnetic ground state among collinear orders", "method": {"name": "r²SCAN", "program": "dft", "known_error": "On metals with no moment on V to Ni or in an f shell in our tests, it told rightly whether a magnet has a net moment or is an antiferromagnet in 4 of 7, gave moments to 7 of 18 that have no magnetic order, and made weak magnets' moments several times too large. Its competing phases and elements may have used any of our builds. Put on one zero, their energies agreed within 0.13 meV per atom in nine of ten, but about one magnetic run in fifty ended in another state."}, "notes": ["The moments are spins alone, and a site's is that within a sphere whose radius is about 0.4 of its atom's shortest bond.", "A label such as Y1 counts that element's sites, in the structure's order.", "The values with spin–orbit coupling rest on a further run, with no atom moved and the spins started along c. All the others leave it out."], "caution": "Some of these results are doubtful; see the notes after them.", "structure": {"cell": {"a": 3.607, "b": 4.829, "c": 8.337}, "sites": [["Y", "1a", 0, 0, 0], ["Y", "1b", 0, 0.5, 0.4806], ["Au", "1c", 0.5, 0, 0.3192], ["In", "1c", 0.5, 0, 0.6472], ["In", "1d", 0.5, 0.5, 0.1622], ["In", "1d", 0.5, 0.5, 0.8229]], "relaxed_in": "r²SCAN", "starting_structure": "a calculated one from the Alexandria database"}, "values": {"magnetic_order": "ferromagnetic", "kind_of_order_is_decided_in_this_method": false, "net_moment_μB_per_formula_unit": 0.33, "magnetisation_T": 0.027, "site_moments_μB": {"Y1": 0.04, "Y2": 0.11}, "spin_polarisation_at_fermi_level_percent": -10, "with_spin_orbit": {"net_spin_moment_μB_per_formula_unit": 0.4}, "without_it_on_the_same_k_points": {"net_spin_moment_μB_per_formula_unit": 0.41}, "list_of_orders": [{"order": "parallel spins", "energy_meV_per_magnetic_atom": 0}, {"order": "no moments", "energy_meV_per_magnetic_atom": 1.5}]}, "ground_state": {"method": "r²SCAN", "program": "dft", "energy_above_hull_meV_per_atom": 61}, "notes_on_the_results": {"notes": ["By their coarse meshes of k-points, the list's energies can be several meV off.", "The polarisation is averaged over about 0.1 eV, and is negative since it favours the minority spin.", "The magnetic order is undecided, since a rougher run with opposed spins, which are slight within the atomic spheres, ended near or below parallel spins and wasn't followed up. The values are for the lowest of the other states. DFT often gives a metal weak moments that the real one lacks, so this one's may not be real.", "No state is clearly lower than this one, of those found from seven collinear starts. The list's distances and energies, per magnetic atom, are from rougher runs with fewer k-points, on the structure relaxed from parallel spins. With the two compared states relaxed and with the full k-points, the best other state lies 8.6 meV per magnetic atom higher. One rougher run, whose opposed spins are slight within the atomic spheres, ended 1.2 meV per magnetic atom below parallel spins, and isn't counted among the other states. So parallel spins may lead by less or not at all. The atoms that count as magnetic here are half of the Y."]}}